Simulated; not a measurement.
{"formula": "Rb2HgSnTe4", "space_group": "I-42m", "property": "spin–orbit splittings at the band edges", "method": {"name": "r²SCAN with spin–orbit coupling", "program": "dft", "known_error": "In our tests on 11 semiconductors with no atom heavier than tellurium, r²SCAN's split-off energies were typically 5% under the measured ones (in Carrier and Wei, arXiv:cond-mat/0403409), while its gaps are usually too narrow, and its spin splittings have had only one test against measurement (Sakano et al., arXiv:1205.3005)."}, "notes": ["The bands, and so the gap, were made self-consistent with spin–orbit coupling, with no atom moved.", "Coordinates of k are in the reciprocal axes of the conventional cell.", "The remaining notes are on the crystal's structure and ground state.", "Without spin–orbit coupling, a narrow gap in r²SCAN+rVV10 of a compound of Sb, Te, Hg or Tl can be too wide as well as too narrow.", "With spin–orbit coupling a gap in r²SCAN+rVV10 is usually too narrow, so it needn't be nearer the real one than the gap without."], "structure": {"cell": {"a": 8.789, "c": 7.418}, "sites": [["Rb", "4c", 0, 0.5, 0], ["Hg", "2a", 0, 0, 0], ["Sn", "2b", 0, 0, 0.5], ["Te", "8i", 0.1726, 0.1726, 0.2615]], "relaxed_in": "r²SCAN+rVV10", "starting_structure": "a measured one from the Crystallography Open Database"}, "values": {"r²SCAN_gap_without_the_coupling_eV": 0.82, "r²SCAN_gap_with_the_coupling_eV": 0.61, "valence_top_at": "Γ", "conduction_bottom_at": "zone-boundary point k = (1, 0, 0)", "valence_spin_splitting_meV": 0, "valence_spin_splitting_coefficient_α_eV_Å": "under 0.05", "conduction_spin_splitting_meV": 0, "conduction_spin_splitting_coefficient_α_eV_Å": 0.2}, "ground_state": {"method": "r²SCAN+rVV10", "program": "dft", "energy_above_hull_meV_per_atom": 0, "magnetic_order": "none"}, "notes_on_the_results": {"notes": ["Without the coupling, neither edge is a threefold level that lies clear of the other bands, so no split-off energy is given.", "Spins at the valence edge: the band's two branches lie within 1 meV of each other. Near Γ they have no splitting that is linear in k, or one with a coefficient under 0.05 eV Å.", "Spins at the conduction edge: the band's two branches lie within 1 meV of each other. Near the zone-boundary point k = (1, 0, 0) they part by 2αk, with a linear coefficient α of 0.20 eV Å across [0 0 1] and next to nothing along it. The spins turn the opposite way to k as k goes round the point, in Dresselhaus's pattern. Their component along any one axis makes up at most 50% of their squared length, with each direction of k weighted by its splitting squared. Rashba's pattern makes up 0% of the spins' squared length, with the same weights."]}, "run_times": {"this_property": ["r²SCAN single point, 2 runs (8 atoms): 11 s (32 k-points) and 14 s (5×5×5 k-mesh) on 4 vCPUs (AMD EPYC).", "r²SCAN single point with band energies, 3 runs (8 atoms, 32 k-points): from 11 s (bands at 9 k-points) to 20 s (bands at 38 k-points) on 4 vCPUs (AMD EPYC), summing to 43 s.", "r²SCAN+SOC single point with band energies (8 atoms, 32 k-points, with a search for the band edges over many further k-points): 35 s on 16 vCPUs (AMD EPYC).", "Together these used 14 vCPU-minutes."]}}